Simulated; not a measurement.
{"property": "binding energies and charge levels of a defect pair", "host": "bulk 2H-WSe₂", "formula": "WSe2", "space_group": "P6_3/mmc", "defect": "N on a site of Se next to Ta on a site of W", "symbol": "N_Se–Ta_W", "method": "The defects' values and the gaps are calculated by DFT, and not measured. The main ones are the hybrid HSE06's, with r²SCAN's beside them where those were obtained. The program is the DFT code, a plane-wave PAW code, at 420 eV, with one mean-value k-point in each supercell. In every functional the cell is held at the measured lattice, and the host's sites and the distances between them are r²SCAN's. At each charge r²SCAN relaxed many starts in the small cell (sites, bonds made or broken, spins and random moves), and the best of those in the main cell. HSE06 then relaxed the best few at the charges that might be stable, with further starts where a carrier might settle on one atom. Charged cells have Kumagai and Oba's correction (Phys. Rev. B 89, 195205), by our own code, with the static permittivity. Band edges are the perfect crystal's in the same functional, a hybrid's from a coarse mesh plus r²SCAN's change to a fine one, and they aren't shifted to the measured gap. As a check of the size, r²SCAN's lowest structures were relaxed again in the large cell. There is no spin–orbit coupling, dispersion term or vibrational energy. Each run's spin is collinear and fixed. Open shells with no net spin were tried only on dangling bonds in a covalent crystal, or where some moments had turned over by themselves. Holes on separate anions were mostly tried only with parallel spins, so their net spin is undecided.", "known_error": "Against 60 measured levels of pairs, most of them in Si and none a deep one in an oxide, this method's HSE06 missed by 0.09 eV on average and by at most 0.42, so close levels or spins may be in the wrong order, and 14 of the 60 came out metastable or at or beyond a band's edge. Against 18 measured binding energies HSE06 missed by 0.21 eV on average and by at most 0.74, nearly always binding too strongly. Other functionals' values weren't checked against measurements. Levels in wide-gap oxides and nitrides are probably less sure, since they move with the share of exact exchange. The large cell moved about 95% of r²SCAN's levels and bindings by 0.09 eV or less, though it tends to move a layered host's further. Searching 61 defects again, with three times the random moves, found a lower state in HSE06 for 5 of them, by 0.2 to 0.5 eV, and at 7 of 183 stable charges.", "definitions": "The two parts are nearest neighbours of their kinds of site, and an interstitial lies beside its partner or on an atom beside it. A binding energy is the separate parts' energy less the pair's, so it's positive where they attract. At a fixed charge the parts share it in the cheapest way that their counted states allow, which may leave a hole (h⁺) or an electron (e⁻) to the crystal. At a given Fermi level each has its own stable charge, and electrons come and go at that level. A neutral defect is the lowest of its neutral state and its charged ones with their carriers given to the crystal, at the band's edge or self-trapped. Each charge has the lowest sites, shape and spin that were found for it, so a level may join states on unlike sites. Levels are thermodynamic. Stable charges, structures and unlabelled values are HSE06's. A level at or just beyond an edge is of a localised state, and may lie inside the real gap, above all where HSE06's is too narrow. Another functional's values are for the same charges, from its own valence band, and may lie outside its own gap. They're left out where no such state was obtained in it, or its lowest isn't counted. A state isn't counted if a carrier has over 30% of its weight spread on the far half of the atoms, so shallow, hydrogen-like levels are missing, and such a donor or acceptor shows as charged across the gap. Nor is one in which the host breaks down at an extreme charge, by joining its anions with more holes than the parts bring or by further atoms leaving their sites, though most that have a milder charge's shape do count, as do most pairs with v_O at +2. Such states weren't searched in full. A state's energy is its cell's less the perfect cell's, with its electrons exchanged at the valence band's top and no reservoir for its atoms. Its nearest atoms are in Å from its middle. An atom's moment is the spin in its share of the cell, which can be a neighbour's dangling bond's. A small v is a vacancy.", "notes_with_values_in_HSE06_unless_they_name_another_method": ["Some of these results are doubtful; see the notes after them."], "band_gap_eV": {"HSE06": 1.45, "r2SCAN": 1.1}, "binding_energies": {"at_fixed_charge": [{"reaction": "N_Se(0) + Ta_W(-1) + h⁺ → N_Se–Ta_W(0)", "binding_eV": {"HSE06": 0.41}}, {"reaction": "N_Se(0) + Ta_W(-1) → N_Se–Ta_W(-1)", "binding_eV": {"HSE06": 0.06, "r2SCAN": 0.05, "r2SCAN_in_the_large_cell": 0.04}}, {"reaction": "N_Se(-1) + Ta_W(-1) → N_Se–Ta_W(-2)", "binding_eV": {"HSE06": -0.44, "r2SCAN": -0.41, "r2SCAN_in_the_large_cell": -0.37}}], "by_fermi_level_in_HSE06": [{"fermi_level": "the valence band's top", "reaction": "N_Se(0) + Ta_W(-1) → N_Se–Ta_W(0) + e⁻", "binding_eV": {"HSE06": 0.41}}, {"fermi_level": "mid-gap", "reaction": "N_Se(-1) + Ta_W(-1) → N_Se–Ta_W(-1) + e⁻", "binding_eV": {"HSE06": -0.31}}, {"fermi_level": "the conduction band's bottom", "reaction": "N_Se(-1) + Ta_W(-1) → N_Se–Ta_W(-2)", "binding_eV": {"HSE06": -0.44}}], "between_neutral_defects_in_HSE06": {"binding_eV": {"HSE06": 0.41}, "with_their_carriers_in_the_crystal": ["Ta_W(-1)"]}}, "stable_charges_in_HSE06": [0, -1, -2], "charge_transition_levels": [{"transition": "(0/-1)", "above_valence_band_eV": {"HSE06": 0.35, "r2SCAN": 0.26, "r2SCAN_in_the_large_cell": 0.24}, "below_conduction_band_in_HSE06_eV": 1.09}, {"transition": "(-1/-2)", "above_valence_band_eV": {"HSE06": 0.85, "r2SCAN": 0.69, "r2SCAN_in_the_large_cell": 0.63}, "below_conduction_band_in_HSE06_eV": 0.6}], "parts_alone": {"N_Se": {"stable_charges_in_HSE06": [0, -1], "charge_transition_levels": [{"transition": "(0/-1)", "above_valence_band_eV": {"HSE06": 0.35, "r2SCAN": 0.23, "r2SCAN_in_the_large_cell": 0.21}, "below_conduction_band_in_HSE06_eV": 1.09}], "levels_at_or_just_beyond_an_edge_in_HSE06": [{"transition": "(+1/0)", "above_valence_band_eV": {"HSE06": -0.05, "r2SCAN": -0.1, "r2SCAN_in_the_large_cell": -0.08}, "below_conduction_band_in_HSE06_eV": 1.5}]}, "Ta_W": {"stable_charges_in_HSE06": [-1], "charge_transition_levels": []}}, "states": [{"method": "HSE06", "charge": 0, "stable_for_fermi_levels_eV": [0.0, 0.35], "net_spin_μB": 0, "structure": "One N lies 0.79 Å from a 3-fold site of Se, with 2 W at 1.99 Å and 1 Ta at 2.01 Å. One Ta lies on a 6-fold site of W, with 1 N at 2.01 Å, 5 Se at 2.57 to 2.61 Å and 4 W at 3.09 to 3.31 Å. Those two atoms are 2.01 Å apart.", "energy_eV": {"HSE06": 5540.035}, "of_which_Kumagai_Oba_correction_eV": 0, "nearest_atoms": ["N -0.78 -0.45 0.44", "Ta 0.78 0.45 -0.44", "W -2.31 0.42 -0.48", "W -0.79 -2.21 -0.48", "Se 2.52 -0.45 1.22", "Se 0.87 2.41 1.22", "Se 2.56 -0.45 -2.08", "Se 0.89 2.44 -2.08", "Se -0.79 -0.46 -2.33", "Se -2.35 2.34 1.21", "Se 0.85 -3.21 1.21", "Se -3.99 -0.44 1.21", "Se -2.38 -3.23 1.21", "W 2.55 -2.35 -0.42", "W -0.76 3.38 -0.42", "W 2.53 3.37 -0.42", "W 4.19 0.50 -0.42"]}, {"method": "HSE06", "charge": -1, "stable_for_fermi_levels_eV": [0.35, 0.85], "net_spin_μB": 1, "structure": "One Ta lies on a 6-fold site of W, with 1 N at 2.02 Å, 5 Se at 2.57 to 2.60 Å and 4 W at 3.08 to 3.30 Å. One N lies 0.76 Å from a 3-fold site of Se, with 2 W at 2.00 Å and 1 Ta at 2.02 Å. Those two atoms are 2.02 Å apart. Its largest moments, in μB, are 0.22 on N.", "energy_eV": {"HSE06": 5540.388}, "of_which_Kumagai_Oba_correction_eV": 0.234, "nearest_atoms": ["Ta 0.78 -0.45 0.46", "N -0.78 0.45 -0.46", "W -0.78 2.21 0.49", "W -2.30 -0.43 0.49", "Se 2.51 0.45 -1.22", "Se 0.87 -2.40 -1.22", "Se 0.90 -2.43 2.10", "Se 2.56 0.44 2.10", "Se -0.78 0.45 2.33", "Se -2.37 3.22 -1.20", "Se -2.35 -2.33 -1.19", "Se -3.98 0.44 -1.20", "Se 0.85 3.21 -1.19", "W -0.75 -3.37 0.44", "W 2.54 2.34 0.44", "W 4.18 -0.51 0.43", "W 2.53 -3.37 0.43"]}, {"method": "HSE06", "charge": -2, "stable_for_fermi_levels_eV": [0.85, 1.45], "net_spin_μB": 0, "structure": "One Ta lies on a 6-fold site of W, with 1 N at 2.04 Å, 5 Se at 2.57 to 2.58 Å and 4 W at 3.05 to 3.28 Å. One N lies 0.72 Å from a 3-fold site of Se, with 2 W at 2.00 Å and 1 Ta at 2.04 Å. Those two atoms are 2.04 Å apart.", "energy_eV": {"HSE06": 5541.241}, "of_which_Kumagai_Oba_correction_eV": 0.723, "nearest_atoms": ["Ta 0.78 -0.45 0.49", "N -0.78 0.45 -0.49", "W -2.27 -0.43 0.50", "W -0.76 2.19 0.50", "Se 0.91 -2.43 2.12", "Se 2.56 0.43 2.12", "Se 2.51 0.43 -1.21", "Se 0.88 -2.39 -1.21", "Se -0.77 0.44 2.35", "Se -3.96 0.42 -1.18", "Se -2.35 3.22 -1.19", "Se -2.35 -2.33 -1.18", "Se 0.85 3.20 -1.18", "W -0.74 -3.36 0.46", "W 2.54 2.32 0.46", "W 4.19 -0.53 0.44", "W 2.56 -3.37 0.45"]}], "search": {"charges_tried": [-4, -3, -2, -1, 0, 1, 2], "r2SCAN_relaxations_in_the_small_cell": 301, "r2SCAN_relaxations_in_the_main_cell": 9, "HSE06_relaxations": 3}, "host_crystal": {"lattice": "measured (Schutte et al., Journal of Solid State Chemistry, 1987, doi:10.1016/0022-4596(87)90057-0), with the atoms relaxed in r²SCAN", "primitive_cell_Å": ["3.2820 0.0000 0.0000", "-1.6410 2.8423 0.0000", "0.0000 0.0000 12.9600"], "atoms_Å": ["W 0.0000 1.8949 3.2400", "W 1.6410 0.9474 9.7200", "Se 0.0000 1.8949 8.0526", "Se 1.6410 0.9474 4.9074", "Se 1.6410 0.9474 1.5726", "Se 0.0000 1.8949 11.3874"], "static_permittivity_in_r2SCAN_xx_yy_zz": [14.7, 14.7, 6.8], "supercells": {"small": {"atoms": 72, "nearest_image_Å": 11.4}, "main": {"atoms": 120, "nearest_image_Å": 13.1, "matrix": [[0, -4, 0], [1, 0, 1], [-5, -3, 0]], "k_point": [0.23, 0.27, 0.25]}, "large": {"atoms": 240, "nearest_image_Å": 18.3}}}, "notes_on_the_results": {"notes_with_values_in_HSE06_unless_they_name_another_method": ["Ta_W(0) has a state whose carrier is too diffuse for this cell (31% of it is on the far half of the atoms), which isn't counted. As the cell gives it, it would be stable by up to 0.09 eV, so a level near that band may be missing."]}, "run_times": ["search of many r²SCAN relaxations, four at a time, in the small cell, 11 runs (72 atoms): 1,721 to 3,810 s each on 16 vCPUs (AMD EPYC).", "r²SCAN relaxation, in the main cell, 16 runs: 88 to 251 s each on 8 vCPUs (AMD EPYC).", "HSE06 band edges, in the primitive cell (6 atoms): 15 s on 32 vCPUs (AMD EPYC).", "r²SCAN band edges, in the primitive cell, 2 runs (6 atoms): 6 to 10 s each on 32 vCPUs (AMD EPYC).", "HSE06 relaxation, in the main cell, 4 runs: 8 to 16 s each on one H100.", "r²SCAN relaxation, in the large cell, 4 runs: 6 to 12 s each on one H100."]}